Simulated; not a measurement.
{"formula": "AgBiSnSe4", "space_group": "Imma", "property": "relaxed structure and formation energy", "method": {"name": "r²SCAN+rVV10", "program": "dft", "known_error": "On compounds with a large volume per atom in our tests, it missed measured formation enthalpies by 0.06 eV per atom and volumes by 1.7% on average. Its competing phases and elements may have used any of our builds. Put on one zero, their energies agreed within 0.13 meV per atom in nine of ten, but about one magnetic run in fifty ended in another state."}, "notes": ["A learned potential took the relaxation's first steps, and DFT finished it. No distortion of lower symmetry was looked for, except any that an order of spins or orbitals brings, so the crystal may be unstable against one.", "The values with spin–orbit coupling rest on a further run, with no atom moved. All the others leave it out. In our tests on four compounds of Pb, formation energies lay 0.12 eV per atom below measured enthalpies on average without the coupling, and 0.03 below with it.", "The hull is built from a list of measured and predicted phases of these elements, in the same method. Most of those were relaxed by a learned potential and then loosely by DFT, which in a few left the potential's cell as it was.", "In our tests the cohesive energies of 22 transition metals missed by 0.4 eV per atom on average, and a compound carries its elements' errors in proportion.", "Without spin–orbit coupling, which lowers free atoms of Tl, Pb, Bi and Po, the cohesive energy is too high.", "A label such as Se1 counts that element's sites, in the structure's order.", "Our list of phases has no other structure of this formula, so none was compared.", "r²SCAN+rVV10 puts Cu's and Ag's filled d levels too high, so such a compound's gap is typically 0.6 to 1.1 eV too narrow, and can close."], "values": {"formation_energy_eV_per_atom": -0.339, "energy_above_hull_meV_per_atom": 39, "cohesive_energy_eV_per_atom": 3.2, "band_gap_eV": 0.0, "states_at_fermi_level_per_eV_per_atom": null, "unenhanced_sommerfeld_coefficient_mJ_per_K2_per_mol_of_atoms": null, "density_g_per_cm3": 6.45, "volume_Å3_per_atom": 27.63, "magnetic_order": "none", "formation_energy_with_spin_orbit_eV_per_atom": -0.295, "band_gap_with_spin_orbit_eV": 0.0, "states_at_fermi_level_with_spin_orbit_per_eV_per_atom": null, "dimensions_of_bonding": 3, "is_polar": false, "nearest_neighbours_Å": {"Ag–Se": 2.62, "Sn–Se": 2.68, "Bi–Se": 2.91}, "neighbours": {"Ag": "4 Se (2 at 2.62 and 2 at 2.63 Å) [AgSe₄ tetrahedron, angles 102 to 118°]", "Bi": "6 Se (4 at 2.91 and 2 at 2.93 Å) [BiSe₆ octahedron, angles 84 to 96°]", "Sn": "6 Se (2 at 2.68 and 4 at 2.77 Å) [SnSe₆ octahedron, angles 85 to 95°]", "Se1": "1 Ag at 2.63 Å, 2 Sn at 2.77 Å and 1 Bi at 2.93 Å", "Se2": "1 Ag at 2.62 Å, 1 Sn at 2.68 Å and 2 Bi at 2.91 Å"}, "lowest_mixture_of_other_formulas": [{"formula": "AgBiSe2", "space_group": "R-3m", "share_of_atoms": 0.571, "formation_energy_eV_per_atom": -0.33, "structure_is_from": "the Materials Project"}, {"formula": "SnSe2", "space_group": "P-3m1", "share_of_atoms": 0.429, "formation_energy_eV_per_atom": -0.443, "structure_is_from": "the Materials Project"}], "energy_above_that_mixture_meV_per_atom": 39}, "structure": {"cell": {"a": 8.159, "b": 8.252, "c": 11.492}, "sites": [["Ag", "4e", 0, 0.25, 0.6268], ["Bi", "4a", 0, 0, 0], ["Sn", "4c", 0.25, 0.25, 0.25], ["Se", "8h", 0, 0.023, 0.2544], ["Se", "8i", 0.2501, 0.25, 0.0164]], "relaxed_in": "r²SCAN+rVV10", "before_relaxation": {"source": "a calculated one from the Alexandria database", "space_group": "Imma", "cell": {"a": 8.309, "b": 8.363, "c": 11.641}, "sites": [["Ag", "4e", 0, 0.25, 0.6248], ["Bi", "4a", 0, 0, 0], ["Sn", "4c", 0.25, 0.25, 0.25], ["Se", "8h", 0, 0.0235, 0.2541], ["Se", "8i", 0.248, 0.25, 0.0161]]}}, "notes_on_the_results": {"notes": ["Through its 4 Se, Ag shares corners with 6 Bi and 6 Sn. Through its 6 Se, Bi shares edges with 2 Bi and 4 Sn, and corners with 6 Ag. Through its 6 Se, Sn shares edges with 4 Bi and 2 Sn, and corners with 6 Ag.", "The formation energy is relative to fcc Ag, rhombohedral Bi, grey Sn and trigonal Se.", "No lower state came from starting with parallel spins.", "It has no gap, as the valence and conduction bands overlap, by at least 0.04 eV.", "With spin–orbit coupling it has no gap, as the valence and conduction bands overlap by at least 0.07 eV. Without it there is none, as they overlap by at least 0.04 eV. The two overlaps come from different k-points, so a change in them needn't all be the coupling's.", "No value is given for the states at the Fermi level or the Sommerfeld coefficient, since the states vary too steeply with energy there for an average to describe them."]}, "run_times": {"relaxation_and_ground_state": ["The learned potential PET-MAD, first guess at the structure, which DFT may not use (14 atoms): 24 s on 4 vCPUs (AMD EPYC).", "r²SCAN+rVV10 single point, 2 runs (14 atoms): 23 s (108 k-points, light settings) and 25 s (3×3×3 k-mesh, spin-polarised) on 4 vCPUs (AMD EPYC).", "r²SCAN+rVV10 single point, 3 runs (14 atoms): from 11 s (108 k-points, spin-polarised, light settings) to 22 s (6×6×6 k-mesh) on 16 vCPUs (AMD EPYC), summing to 50 s.", "r²SCAN+rVV10 relaxation (14 atoms, 5×5×5 k-mesh, 6 steps): 24 s on 16 vCPUs (AMD EPYC).", "r²SCAN+rVV10 single point with band energies, 3 runs (14 atoms, 5×5×5 k-mesh): from 13 s (bands at 11 k-points) to 45 s (bands at 322 k-points) on 16 vCPUs (AMD EPYC), summing to 82 s.", "r²SCAN+rVV10 single point with density of states (14 atoms, 48 k-points, 384-point k-mesh for the density of states): 18 s on 16 vCPUs (AMD EPYC).", "r²SCAN+rVV10+SOC single point with density of states (14 atoms, 48 k-points, 384-point k-mesh for the density of states): 53 s on 16 vCPUs (AMD EPYC).", "r²SCAN+rVV10+SOC single point with band energies (14 atoms, 48 k-points, bands at 12 k-points): 30 s on 16 vCPUs (AMD EPYC).", "Together these used 73 vCPU-minutes."]}}